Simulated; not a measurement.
{"material": "amorphous GaYO₃ on SiGe", "family": "amorphous insulators on silicon, germanium and other cubic channels", "design": {"channel": "SiGe", "host": "Ga", "guest": "Y", "share": 0.5, "nitrogen": 0}, "what": "one periodic stack of amorphous GaYO₃ and SiGe(001), with two interfaces", "formula": "Ga25Y25Ge44O91Si44", "method": "A stack is periodic, with two abrupt interfaces on SiGe(001), and has no native oxide, interlayer, hydrogen or fixed charge. The insulator has just enough extra anions to take the electrons of the faces' cut bonds. The channel is an unstrained, ordered cell of eight atoms, and not a random alloy. The insulator was melted and quenched between the faces by the learned potential PET-MAD, with every mass set to 25 u, under restraints that keep the channel whole, its back bonds free of anions, the anions apart and the film unpolarised. Then r²SCAN relaxed it for up to about eight steps at one k-point, with the channel's inner planes held, and lined up the two sides by the potentials at their atoms. The insulator's edges are medians over 6 cells of the glass alone, which PET-MAD quenched and r²SCAN relaxed. They are from PBE0 with 1/ε∞ of exact exchange, in one snapshot of PET-MAD's zero-point and 300 K vibrations. The channel's edges are HSE06's at r²SCAN's lattice, with the valence edge raised as spin–orbit coupling raises r²SCAN's. The code is our DFT code, but for the channel's lattice and spin–orbit shift and the glass's ε∞, which are VASP's.", "check_against_measurements": {"summary": "This method failed its check, against internal photoemission from one group on 12 channels and photoemission from seven groups on silicon. Between channels, a change in the insulator's conduction edge over the channel's valence edge was 0.68 eV off (root mean square), where 0.5 was allowed and predicting no change gives 0.70. A change of insulator was 0.69 eV off for electrons, against 0.64, and 0.87 for holes, against 0.92. Without silica, both were about twice as far off as predicting no change. Against internal photoemission, the conduction edges of insulators other than silica lay 0.5 eV too low on silicon, on average, and 0.5 eV too high on germanium. Barriers for holes were 0.7 eV too high on average, and Al₂O₃'s and HfO₂'s on silicon 0.9 to 2.3 eV too high. Nine of the alloy channels weren't compared, SiGe among them. The channel's gap, which the barrier for electrons subtracts, is unchecked, as are the density, the permittivity and the bonds.", "properties": {}}, "caveats": ["The potential feels no long-range field, and it sets where the ions near the interface end up, and so the interface's dipole. Melting eight pairs again in r²SCAN moved their mean barriers by up to 0.7 eV, and the standard errors leave that out.", "A stack has a gap if r²SCAN gives it over 0.3 eV at its one k-point. The others are averaged in, and the mean is unsound if they are the majority.", "By our own rule, a cell is partly crystallised if its cations' strongest Bragg peak is over half a perfect crystal's. Glassy ones have 0.15 to 0.4 of it, and some lie between.", "The hybrid's gaps of these glasses can miss those of real films by about 2 eV either way. Silica's is 9.9 eV against a measured 8.9 (Afanas'ev and Stesmans, 2000)."], "this_stack": {"electron_barrier_ev": 0.933, "hole_barrier_ev": 3.61, "r2scan_gap_at_one_k_point_ev": 0.762}, "mean_of_all_stacks": {"electron_barrier_ev": 0.997, "hole_barrier_ev": 3.546, "percent_with_a_gap": 90.0}, "partly_crystallised": false, "strongest_bragg_peak_of_the_cations": 0.224, "mean_atom_of_the_channel_faces": {"bonds_to_insulator_anions": 2.062, "bonds_to_insulator_cations": 0.0, "bonds_along_the_face": 0.0, "share_with_under_four_bonds": 0.0}, "largest_force_left_ev_angstrom": 0.033, "quench_ps": 14.1, "structure_from_learned_potential": {"lattice_angstrom": [[11.106, 0.0, 0.0], [0.0, 11.106, 0.0], [0.0, 0.0, 31.728]], "sites_fractional": [["Si", 0.0158, 0.0359, 0.4377], ["Ge", 0.2377, 0.2318, 0.4288], ["Si", 0.0271, 0.5123, 0.4406], ["Ge", 0.2206, 0.7409, 0.4352], ["Si", 0.5288, 0.0008, 0.4617], ["Ge", 0.7121, 0.2249, 0.456], ["Si", 0.5225, 0.5295, 0.4481], ["Ge", 0.7344, 0.7311, 0.4296], ["Si", 0.1252, 0.3833, 0.3912], ["Ge", 0.3943, 0.1032, 0.3973], ["Si", 0.1111, 0.8844, 0.393], ["Ge", 0.3834, 0.6253, 0.398], ["Si", 0.6156, 0.375, 0.4025], ["Ge", 0.8666, 0.1395, 0.3978], ["Si", 0.6079, 0.8821, 0.3959], ["Ge", 0.8808, 0.6075, 0.3934], ["Si", 0.9997, 0.2514, 0.3509], ["Ge", 0.2494, 0.0008, 0.3505], ["Si", 0.9977, 0.7476, 0.3506], ["Ge", 0.2545, 0.5058, 0.3502], ["Si", 0.5018, 0.2489, 0.3535], ["Ge", 0.7463, 0.0016, 0.3529], ["Si", 0.5011, 0.7517, 0.351], ["Ge", 0.7417, 0.4897, 0.3521], ["Si", 0.1223, 0.125, 0.3063], ["Ge", 0.3778, 0.375, 0.3063], ["Si", 0.1223, 0.625, 0.3063], ["Ge", 0.3778, 0.875, 0.3063], ["Si", 0.6223, 0.125, 0.3063], ["Ge", 0.8778, 0.375, 0.3063], ["Si", 0.6223, 0.625, 0.3063], ["Ge", 0.8778, 0.875, 0.3063], ["Si", 0.0027, 0.0, 0.2625], ["Ge", 0.2472, 0.25, 0.2625], ["Si", 0.0027, 0.5, 0.2625], ["Ge", 0.2472, 0.75, 0.2625], ["Si", 0.5027, 0.0, 0.2625], ["Ge", 0.7472, 0.25, 0.2625], ["Si", 0.5027, 0.5, 0.2625], ["Ge", 0.7472, 0.75, 0.2625], ["Si", 0.1223, 0.375, 0.2188], ["Ge", 0.3778, 0.125, 0.2188], ["Si", 0.1223, 0.875, 0.2188], ["Ge", 0.3778, 0.625, 0.2188], ["Si", 0.6223, 0.375, 0.2188], ["Ge", 0.8778, 0.125, 0.2188], ["Si", 0.6223, 0.875, 0.2188], ["Ge", 0.8778, 0.625, 0.2188], ["Si", 0.0027, 0.25, 0.175], ["Ge", 0.2472, 0.0, 0.175], ["Si", 0.0027, 0.75, 0.175], ["Ge", 0.2472, 0.5, 0.175], ["Si", 0.5027, 0.25, 0.175], ["Ge", 0.7472, 0.0, 0.175], ["Si", 0.5027, 0.75, 0.175], ["Ge", 0.7472, 0.5, 0.175], ["Si", 0.1223, 0.125, 0.1313], ["Ge", 0.3778, 0.375, 0.1313], ["Si", 0.1223, 0.625, 0.1313], ["Ge", 0.3778, 0.875, 0.1313], ["Si", 0.6223, 0.125, 0.1313], ["Ge", 0.8778, 0.375, 0.1313], ["Si", 0.6223, 0.625, 0.1313], ["Ge", 0.8778, 0.875, 0.1313], ["Si", 0.0045, 0.0022, 0.0877], ["Ge", 0.2469, 0.2509, 0.0857], ["Si", 0.0077, 0.4996, 0.0865], ["Ge", 0.2503, 0.7456, 0.0859], ["Si", 0.5061, 0.0031, 0.0874], ["Ge", 0.7503, 0.2437, 0.085], ["Si", 0.5103, 0.4995, 0.0883], ["Ge", 0.752, 0.7416, 0.0873], ["Si", 0.1305, 0.3836, 0.0402], ["Ge", 0.3893, 0.1359, 0.043], ["Si", 0.1192, 0.8752, 0.0444], ["Ge", 0.4013, 0.6312, 0.044], ["Si", 0.628, 0.3785, 0.0431], ["Ge", 0.8935, 0.1268, 0.04], ["Si", 0.6347, 0.878, 0.0467], ["Ge", 0.8839, 0.6193, 0.0419], ["Si", 0.9986, 0.2717, 0.9959], ["Ge", 0.2726, 0.9849, 0.0053], ["Si", 0.9897, 0.7619, 0.0001], ["Ge", 0.2888, 0.4977, 0.9992], ["Si", 0.4926, 0.2804, 0.9982], ["Ge", 0.7798, 0.9715, 0.9996], ["Si", 0.5047, 0.7788, 0.0007], ["Ge", 0.7771, 0.4721, 0.9952], ["O", 0.4956, 0.0561, 0.8979], ["Ga", 0.3626, 0.3624, 0.6122], ["O", 0.0109, 0.6553, 0.6288], ["Y", 0.6784, 0.7683, 0.5274], ["O", 0.3149, 0.4949, 0.5786], ["O", 0.8653, 0.7008, 0.5488], ["Ga", 0.9061, 0.0377, 0.6262], ["Y", 0.6365, 0.4868, 0.6366], ["O", 0.0145, 0.3615, 0.576], ["O", 0.8747, 0.8391, 0.979], ["O", 0.7292, 0.0318, 0.6421], ["O", 0.7217, 0.3324, 0.8079], ["O", 0.0028, 0.4304, 0.4812], ["O", 0.543, 0.8817, 0.4922], ["O", 0.2867, 0.5715, 0.9501], ["O", 0.9378, 0.7357, 0.8018], ["Ga", 0.4234, 0.2365, 0.5039], ["O", 0.2558, 0.0147, 0.9496], ["Ga", 0.145, 0.1953, 0.8386], ["Ga", 0.4515, 0.5363, 0.5458], ["O", 0.3186, 0.9959, 0.5803], ["Ga", 0.1106, 0.4899, 0.8387], ["Y", 0.0954, 0.8171, 0.6595], ["O", 0.6279, 0.8441, 0.5954], ["Y", 0.0454, 0.8678, 0.8476], ["O", 0.579, 0.1162, 0.573], ["O", 0.7104, 0.9968, 0.9512], ["O", 0.9728, 0.7107, 0.8896], ["O", 0.8426, 0.1794, 0.7501], ["O", 0.9952, 0.4192, 0.6602], ["O", 0.1087, 0.8397, 0.563], ["O", 0.8896, 0.3591, 0.9806], ["O", 0.4842, 0.8191, 0.8614], ["O", 0.2618, 0.1348, 0.8012], ["O", 0.4208, 0.3247, 0.7921], ["Ga", 0.6161, 0.6781, 0.7463], ["O", 0.787, 0.4343, 0.7246], ["Ga", 0.6867, 0.9968, 0.5857], ["Y", 0.6825, 0.8279, 0.6622], ["Y", 0.4018, 0.8861, 0.9184], ["O", 0.3168, 0.1691, 0.7166], ["Y", 0.6891, 0.4074, 0.8789], ["O", 0.2398, 0.806, 0.7065], ["Ga", 0.9213, 0.3075, 0.6214], ["O", 0.4501, 0.4883, 0.4898], ["Y", 0.1375, 0.1702, 0.6758], ["O", 0.7539, 0.3339, 0.6266], ["O", 0.4766, 0.6982, 0.5454], ["Y", 0.7907, 0.1404, 0.8252], ["Ga", 0.2667, 0.2796, 0.7651], ["O", 0.5811, 0.2225, 0.9645], ["O", 0.5852, 0.2774, 0.4981], ["O", 0.507, 0.3403, 0.8798], ["O", 0.1434, 0.497, 0.895], ["O", 0.3878, 0.87, 0.9911], ["Y", 0.1253, 0.6945, 0.7585], ["O", 0.1909, 0.5757, 0.6724], ["O", 0.7413, 0.6027, 0.8656], ["Ga", 0.1674, 0.128, 0.9212], ["Ga", 0.4211, 0.1234, 0.591], ["O", 0.6276, 0.6292, 0.4614], ["Ga", 0.1359, 0.6569, 0.9151], ["O", 0.2603, 0.2326, 0.8863], ["O", 0.854, 0.1453, 0.5821], ["O", 0.4249, 0.0681, 0.492], ["Ga", 0.411, 0.4905, 0.794], ["O", 0.3343, 0.6239, 0.7667], ["O", 0.5817, 0.2834, 0.7164], ["Y", 0.3742, 0.8576, 0.5288], ["Y", 0.7545, 0.7304, 0.9203], ["O", 0.2351, 0.8082, 0.4858], ["Ga", 0.8923, 0.6306, 0.8441], ["Ga", 0.6543, 0.3865, 0.7572], ["Y", 0.0896, 0.2862, 0.5156], ["O", 0.7306, 0.2054, 0.8864], ["O", 0.5352, 0.7152, 0.6957], ["O", 0.0947, 0.6397, 0.4573], ["Ga", 0.1427, 0.4316, 0.7009], ["O", 0.9879, 0.7625, 0.7129], ["O", 0.578, 0.4507, 0.5735], ["Y", 0.3649, 0.6139, 0.699], ["O", 0.7601, 0.7015, 0.7196], ["Ga", 0.8794, 0.7232, 0.6037], ["Y", 0.9349, 0.3697, 0.7702], ["Y", 0.267, 0.9758, 0.7499], ["Y", 0.7385, 0.1734, 0.6914], ["Ga", 0.5821, 0.9521, 0.763], ["O", 0.1797, 0.3571, 0.8141], ["O", 0.6538, 0.8023, 0.7861], ["O", 0.3095, 0.4082, 0.7241], ["O", 0.9695, 0.9757, 0.4822], ["Y", 0.0016, 0.7846, 0.5059], ["O", 0.4318, 0.9072, 0.7713], ["O", 0.6174, 0.0367, 0.8138], ["O", 0.3889, 0.3711, 0.9774], ["O", 0.2766, 0.2888, 0.4814], ["O", 0.1827, 0.8619, 0.7982], ["O", 0.0799, 0.031, 0.7248], ["Y", 0.4416, 0.1841, 0.8456], ["O", 0.0886, 0.015, 0.6303], ["O", 0.1018, 0.2866, 0.7323], ["Ga", 0.6255, 0.8754, 0.8416], ["O", 0.9183, 0.9839, 0.801], ["O", 0.8903, 0.868, 0.6356], ["Y", 0.8514, 0.8443, 0.7558], ["O", 0.0763, 0.6939, 0.9682], ["O", 0.4516, 0.449, 0.6584], ["O", 0.6537, 0.0747, 0.4592], ["O", 0.9315, 0.1765, 0.6612], ["O", 0.233, 0.7843, 0.8917], ["O", 0.7579, 0.8686, 0.8729], ["O", 0.1501, 0.6416, 0.8242], ["O", 0.0946, 0.061, 0.8743], ["O", 0.6909, 0.9719, 0.7208], ["Y", 0.1249, 0.5002, 0.6102], ["O", 0.0633, 0.1082, 0.5437], ["Y", 0.3304, 0.7357, 0.8284], ["Ga", 0.6333, 0.1188, 0.9233], ["O", 0.9444, 0.4764, 0.8301], ["O", 0.5641, 0.5289, 0.7663], ["Ga", 0.4222, 0.2948, 0.6946], ["O", 0.8187, 0.2158, 0.5029], ["O", 0.1091, 0.1458, 0.4531], ["O", 0.7599, 0.6426, 0.6365], ["O", 0.9923, 0.2077, 0.8119], ["O", 0.7878, 0.9496, 0.5424], ["O", 0.2144, 0.3342, 0.6416], ["Ga", 0.1463, 0.9954, 0.5745], ["Ga", 0.9863, 0.1008, 0.7645], ["O", 0.039, 0.5195, 0.7397], ["O", 0.3886, 0.5485, 0.8478], ["O", 0.8139, 0.7791, 0.4746], ["Ga", 0.8936, 0.0725, 0.5268], ["O", 0.0744, 0.205, 0.9599], ["O", 0.3684, 0.2559, 0.5603], ["Y", 0.9017, 0.583, 0.691], ["Y", 0.3363, 0.4311, 0.9014], ["Y", 0.6903, 0.2764, 0.5573], ["O", 0.435, 0.2196, 0.6391], ["O", 0.7304, 0.5218, 0.9451], ["O", 0.5593, 0.7626, 0.9535]]}, "structure_after_r2scan": {"lattice_angstrom": [[11.106, 0.0, 0.0], [0.0, 11.106, 0.0], [0.0, 0.0, 31.728]], "sites_fractional": [["Si", 0.0154, 0.024, 0.4348], ["Ge", 0.2287, 0.2322, 0.4298], ["Si", 0.02, 0.5124, 0.4375], ["Ge", 0.219, 0.7366, 0.4353], ["Si", 0.5214, 0.005, 0.4582], ["Ge", 0.7351, 0.2121, 0.4456], ["Si", 0.5155, 0.5277, 0.4464], ["Ge", 0.7299, 0.7261, 0.4279], ["Si", 0.1226, 0.3819, 0.3909], ["Ge", 0.3897, 0.1088, 0.3991], ["Si", 0.1148, 0.8775, 0.392], ["Ge", 0.3801, 0.6246, 0.3969], ["Si", 0.615, 0.37, 0.4043], ["Ge", 0.8719, 0.1242, 0.3928], ["Si", 0.606, 0.8785, 0.3963], ["Ge", 0.8762, 0.6083, 0.3914], ["Si", 0.9991, 0.251, 0.3498], ["Ge", 0.2502, 0.0009, 0.3508], ["Si", 0.9965, 0.7463, 0.3496], ["Ge", 0.2524, 0.5034, 0.3495], ["Si", 0.5002, 0.2476, 0.3535], ["Ge", 0.7404, 0.9942, 0.3508], ["Si", 0.4995, 0.7512, 0.3504], ["Ge", 0.7378, 0.4859, 0.3515], ["Si", 0.1223, 0.125, 0.3063], ["Ge", 0.3778, 0.375, 0.3063], ["Si", 0.1223, 0.625, 0.3063], ["Ge", 0.3778, 0.875, 0.3063], ["Si", 0.6223, 0.125, 0.3063], ["Ge", 0.8778, 0.375, 0.3063], ["Si", 0.6223, 0.625, 0.3063], ["Ge", 0.8778, 0.875, 0.3063], ["Si", 0.0027, 0.0, 0.2625], ["Ge", 0.2472, 0.25, 0.2625], ["Si", 0.0027, 0.5, 0.2625], ["Ge", 0.2472, 0.75, 0.2625], ["Si", 0.5027, 0.0, 0.2625], ["Ge", 0.7472, 0.25, 0.2625], ["Si", 0.5027, 0.5, 0.2625], ["Ge", 0.7472, 0.75, 0.2625], ["Si", 0.1223, 0.375, 0.2188], ["Ge", 0.3778, 0.125, 0.2188], ["Si", 0.1223, 0.875, 0.2188], ["Ge", 0.3778, 0.625, 0.2188], ["Si", 0.6223, 0.375, 0.2188], ["Ge", 0.8778, 0.125, 0.2188], ["Si", 0.6223, 0.875, 0.2188], ["Ge", 0.8778, 0.625, 0.2188], ["Si", 0.0027, 0.25, 0.175], ["Ge", 0.2472, 0.0, 0.175], ["Si", 0.0027, 0.75, 0.175], ["Ge", 0.2472, 0.5, 0.175], ["Si", 0.5027, 0.25, 0.175], ["Ge", 0.7472, 0.0, 0.175], ["Si", 0.5027, 0.75, 0.175], ["Ge", 0.7472, 0.5, 0.175], ["Si", 0.1223, 0.125, 0.1313], ["Ge", 0.3778, 0.375, 0.1313], ["Si", 0.1223, 0.625, 0.1313], ["Ge", 0.3778, 0.875, 0.1313], ["Si", 0.6223, 0.125, 0.1313], ["Ge", 0.8778, 0.375, 0.1313], ["Si", 0.6223, 0.625, 0.1313], ["Ge", 0.8778, 0.875, 0.1313], ["Si", 0.0028, 0.0029, 0.0873], ["Ge", 0.2463, 0.2513, 0.0857], ["Si", 0.0055, 0.5, 0.0864], ["Ge", 0.2486, 0.7472, 0.0862], ["Si", 0.5041, 0.0038, 0.0872], ["Ge", 0.749, 0.2437, 0.0852], ["Si", 0.5083, 0.5009, 0.0883], ["Ge", 0.7499, 0.7428, 0.0877], ["Si", 0.126, 0.3812, 0.0399], ["Ge", 0.3863, 0.1349, 0.0416], ["Si", 0.1153, 0.8736, 0.0438], ["Ge", 0.3959, 0.6306, 0.0435], ["Si", 0.6238, 0.3768, 0.0433], ["Ge", 0.8886, 0.1255, 0.039], ["Si", 0.6297, 0.8761, 0.0464], ["Ge", 0.8787, 0.6191, 0.0418], ["Si", 0.9922, 0.2721, 0.9955], ["Ge", 0.2674, 0.9836, 0.005], ["Si", 0.9824, 0.7621, 0.9999], ["Ge", 0.2819, 0.4963, 0.9996], ["Si", 0.4881, 0.2817, 0.9975], ["Ge", 0.7721, 0.9699, 0.9994], ["Si", 0.4987, 0.7781, 0.0005], ["Ge", 0.7709, 0.47, 0.9957], ["O", 0.4846, 0.0535, 0.8975], ["Ga", 0.3478, 0.3576, 0.6115], ["O", 0.0018, 0.6548, 0.6277], ["Y", 0.6686, 0.7663, 0.5255], ["O", 0.3047, 0.4927, 0.5776], ["O", 0.8536, 0.6945, 0.5477], ["Ga", 0.895, 0.0358, 0.6249], ["Y", 0.6246, 0.4857, 0.6334], ["O", 0.9977, 0.3584, 0.5746], ["O", 0.867, 0.8387, 0.9783], ["O", 0.7188, 0.0287, 0.6421], ["O", 0.7098, 0.3262, 0.8071], ["O", 0.9874, 0.4328, 0.478], ["O", 0.5376, 0.8811, 0.4876], ["O", 0.2766, 0.5698, 0.9501], ["O", 0.9259, 0.7298, 0.8012], ["Ga", 0.4015, 0.2294, 0.5059], ["O", 0.2473, 0.0129, 0.9491], ["Ga", 0.1336, 0.191, 0.8379], ["Ga", 0.4399, 0.5368, 0.5437], ["O", 0.3043, 0.9905, 0.5789], ["Ga", 0.1015, 0.486, 0.8381], ["Y", 0.0823, 0.8157, 0.6592], ["O", 0.6204, 0.8457, 0.594], ["Y", 0.0329, 0.8636, 0.8476], ["O", 0.5654, 0.1134, 0.573], ["O", 0.7018, 0.9967, 0.9511], ["O", 0.9636, 0.7051, 0.8884], ["O", 0.8333, 0.1731, 0.7482], ["O", 0.9818, 0.4222, 0.6585], ["O", 0.0855, 0.8378, 0.5617], ["O", 0.8834, 0.3595, 0.9795], ["O", 0.4716, 0.8161, 0.8607], ["O", 0.2499, 0.1308, 0.8004], ["O", 0.4061, 0.3215, 0.7922], ["Ga", 0.6028, 0.6728, 0.7448], ["O", 0.7798, 0.4296, 0.7248], ["Ga", 0.6814, 0.9993, 0.5836], ["Y", 0.6708, 0.8259, 0.6603], ["Y", 0.391, 0.8823, 0.9181], ["O", 0.3058, 0.1633, 0.7166], ["Y", 0.6785, 0.4015, 0.8809], ["O", 0.226, 0.8032, 0.7063], ["Ga", 0.907, 0.3123, 0.6215], ["O", 0.4335, 0.4978, 0.4869], ["Y", 0.1283, 0.1653, 0.6747], ["O", 0.7404, 0.3323, 0.6238], ["O", 0.4703, 0.6985, 0.5435], ["Y", 0.7777, 0.1383, 0.8238], ["Ga", 0.2549, 0.2755, 0.764], ["O", 0.5745, 0.2311, 0.9614], ["O", 0.5534, 0.2824, 0.5014], ["O", 0.4955, 0.3393, 0.8791], ["O", 0.1347, 0.4941, 0.8942], ["O", 0.3826, 0.8691, 0.99], ["Y", 0.113, 0.6917, 0.7577], ["O", 0.1831, 0.5721, 0.67], ["O", 0.7327, 0.5939, 0.8658], ["Ga", 0.1581, 0.1261, 0.9208], ["Ga", 0.4084, 0.1169, 0.5915], ["O", 0.6239, 0.6241, 0.4587], ["Ga", 0.126, 0.6535, 0.9147], ["O", 0.2501, 0.2314, 0.8852], ["O", 0.8319, 0.1269, 0.5787], ["O", 0.4146, 0.062, 0.492], ["Ga", 0.4009, 0.4871, 0.7941], ["O", 0.3233, 0.6181, 0.7658], ["O", 0.5715, 0.2788, 0.7161], ["Y", 0.3733, 0.8627, 0.5262], ["Y", 0.7466, 0.7222, 0.9212], ["O", 0.2323, 0.8034, 0.4857], ["Ga", 0.8818, 0.6243, 0.8436], ["Ga", 0.6459, 0.3824, 0.7565], ["Y", 0.0593, 0.2812, 0.513], ["O", 0.7179, 0.2002, 0.885], ["O", 0.5238, 0.7093, 0.6939], ["O", 0.091, 0.6368, 0.4549], ["Ga", 0.1331, 0.4282, 0.6982], ["O", 0.9736, 0.7609, 0.7123], ["O", 0.568, 0.4532, 0.5708], ["Y", 0.355, 0.6061, 0.6983], ["O", 0.7476, 0.6956, 0.7192], ["Ga", 0.8698, 0.7209, 0.6023], ["Y", 0.9295, 0.365, 0.7689], ["Y", 0.2546, 0.9714, 0.7495], ["Y", 0.7265, 0.1679, 0.6908], ["Ga", 0.5696, 0.9446, 0.7628], ["O", 0.1629, 0.3519, 0.8117], ["O", 0.6404, 0.7946, 0.7857], ["O", 0.2997, 0.4021, 0.7224], ["O", 0.9605, 0.9678, 0.4786], ["Y", 0.989, 0.7776, 0.5045], ["O", 0.419, 0.8989, 0.7698], ["O", 0.6089, 0.0278, 0.8133], ["O", 0.3824, 0.3712, 0.977], ["O", 0.2545, 0.2831, 0.4837], ["O", 0.1696, 0.8585, 0.7978], ["O", 0.0683, 0.0279, 0.7235], ["Y", 0.4286, 0.1835, 0.8463], ["O", 0.0771, 0.0118, 0.6291], ["O", 0.0911, 0.2837, 0.7298], ["Ga", 0.6151, 0.8683, 0.8416], ["O", 0.9053, 0.9778, 0.8005], ["O", 0.879, 0.8659, 0.6339], ["Y", 0.8363, 0.838, 0.7559], ["O", 0.0637, 0.6928, 0.9667], ["O", 0.4416, 0.4423, 0.6565], ["O", 0.6459, 0.0829, 0.4579], ["O", 0.9214, 0.1767, 0.658], ["O", 0.222, 0.7809, 0.8906], ["O", 0.7471, 0.8569, 0.8728], ["O", 0.1401, 0.6369, 0.8228], ["O", 0.0862, 0.0574, 0.8738], ["O", 0.677, 0.9659, 0.7203], ["Y", 0.1133, 0.4992, 0.6082], ["O", 0.0469, 0.1011, 0.5417], ["Y", 0.3185, 0.7328, 0.8276], ["Ga", 0.6221, 0.1162, 0.9233], ["O", 0.9358, 0.472, 0.8286], ["O", 0.5518, 0.5227, 0.7643], ["Ga", 0.4124, 0.2891, 0.6941], ["O", 0.8214, 0.212, 0.4978], ["O", 0.1004, 0.139, 0.4499], ["O", 0.7504, 0.641, 0.6354], ["O", 0.9813, 0.2007, 0.8104], ["O", 0.7705, 0.9426, 0.5371], ["O", 0.1983, 0.3338, 0.6414], ["Ga", 0.1325, 0.9905, 0.5729], ["Ga", 0.9739, 0.0924, 0.764], ["O", 0.031, 0.5164, 0.7376], ["O", 0.3765, 0.5459, 0.8474], ["O", 0.8074, 0.7714, 0.4734], ["Ga", 0.8809, 0.0618, 0.5236], ["O", 0.0648, 0.2089, 0.9577], ["O", 0.347, 0.2481, 0.5625], ["Y", 0.8893, 0.5811, 0.6904], ["Y", 0.3268, 0.4296, 0.9021], ["Y", 0.6722, 0.2754, 0.5514], ["O", 0.416, 0.2118, 0.6399], ["O", 0.7214, 0.5178, 0.9453], ["O", 0.5519, 0.7577, 0.9531]]}, "definitions": "The barrier for holes is the channel's valence edge less the insulator's, and that for electrons is the insulator's conduction edge less the channel's. By our own rule, the glass's valence edge passes over one filled level for every 20 anions, which in oxides usually puts it 0.2 to 0.7 eV under the highest, and with nitrogen can put it further. Its conduction edge passes over up to as many empty levels that are spread over fewer than ten atoms.", "run_times": ["r²SCAN and HSE06 on the channel's crystal in our DFT code (8 atoms): 40 s on 16 vCPUs (AMD EPYC).", "melt, quench and vibrations of the glass with PET-MAD, 6 runs (110 atoms): 2,255 to 2,352 s each on 4 vCPUs (AMD EPYC).", "r²SCAN relaxation of the glass in our DFT code, 6 runs (110 atoms): 158 to 882 s each on 16 vCPUs (AMD EPYC, Intel Xeon).", "levels of the glass in our DFT code, once with HSE06 and twice with dielectric-dependent PBE0, 6 runs (110 atoms): 280 to 1,529 s each on 16 vCPUs (AMD EPYC, Intel Xeon).", "melt and quench of the insulator on the channel with PET-MAD, 10 runs (229 atoms): 613 to 1,664 s each on 16 vCPUs (AMD EPYC, Intel Xeon).", "r²SCAN relaxation of the stack in our DFT code, 10 runs (229 atoms): 154 to 571 s each on 16 vCPUs (AMD EPYC, Intel Xeon)."]}